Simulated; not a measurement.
{"formula": "Ca8P2N3", "space_group": "C2/m", "property": "relaxed structure and formation energy", "method": {"name": "r²SCAN", "program": "dft", "known_error": "On compounds other than oxides and halides in our tests, it missed measured formation enthalpies by 0.06 eV per atom and volumes by 1.6% on average. Its competing phases and elements may have used any of our builds. Put on one zero, their energies agreed within 0.13 meV per atom in nine of ten, but about one magnetic run in fifty ended in another state."}, "notes": ["A label such as Ca1 counts that element's sites, in the structure's order.", "The formation energy is relative to fcc Ca, black P (measured enthalpies usually start from red P or else from white P, which lies higher) and N₂ molecules.", "Our list of phases has no other structure of this formula, so none was compared.", "Its gap is called direct or indirect in the zone of the magnetic cell, which is twice as large as the crystal's primitive cell and folds its bands.", "r²SCAN can choose the wrong magnetic order, or give one to a crystal that really has none."], "structure": {"cell": {"a": 14.022, "b": 7.299, "c": 6.265, "beta": 108.95}, "sites": [["Ca", "4i", 0.0934, 0, 0.4033], ["Ca", "4i", 0.3999, 0, 0.5698], ["Ca", "8j", 0.1046, 0.2292, 0.8964], ["P", "4i", 0.2613, 0, 0.8188], ["N", "2a", 0, 0, 0], ["N", "4h", 0, 0.2566, 0.5]], "relaxed_in": "r²SCAN", "before_relaxation": {"source": "a calculated one from the Alexandria database", "space_group": "C2/m", "cell": {"a": 14.026, "b": 7.345, "c": 6.307, "beta": 109.06}, "sites": [["Ca", "4i", 0.0944, 0, 0.4036], ["Ca", "4i", 0.3987, 0, 0.5666], ["Ca", "8j", 0.1051, 0.2284, 0.8963], ["P", "4i", 0.2627, 0, 0.8209], ["N", "2a", 0, 0, 0], ["N", "4h", 0, 0.2567, 0.5]]}}, "values": {"formation_energy_eV_per_atom": -1.062, "energy_above_hull_meV_per_atom": 104, "cohesive_energy_eV_per_atom": 3.97, "band_gap_eV": 0.25, "gap_is_direct": false, "least_direct_gap_eV": 0.56, "density_g_per_cm3": 2.33, "volume_Å3_per_atom": 23.33, "magnetic_order": "antiferromagnetic", "kind_of_order_is_decided_in_this_method": true, "net_moment_μB_per_formula_unit": 0.0, "dimensions_of_bonding": 3, "is_polar": false, "nearest_neighbours_Å": {"Ca–N": 2.39, "Ca–P": 2.86}, "neighbours": {"Ca1": "3 N (1 at 2.44 and 2 at 2.47 Å) and 1 P at 2.89 Å [CaN₃P, with angles of 96, 97, 99 and 160°]", "Ca2": "2 N at 2.39 Å (96° apart) and 1 P at 2.86 Å [CaN₂P, with angles of 96 and 130°]", "Ca3": "2 N at 2.45 Å (96° apart) and 2 P at 2.91 and 2.92 Å [CaN₂P₂, with angles of 96 to 129°]", "P": "6 Ca at 2.86 to 2.92 Å", "N1": "6 Ca (2 at 2.44 and 4 at 2.45 Å)", "N2": "6 Ca (2 at 2.39, 2 at 2.45 and 2 at 2.47 Å)"}, "shortest_distances_of_other_pairs_Å": {"Ca–Ca": 3.2}, "lowest_mixture_of_other_formulas": [{"formula": "Ca3PN", "space_group": "Pnma", "share_of_atoms": 0.769, "formation_energy_eV_per_atom": -1.247, "structure_is_by_analogy": true}, {"formula": "Ca2N", "space_group": "R-3m", "share_of_atoms": 0.231, "formation_energy_eV_per_atom": -0.897, "structure_is_from": "the Materials Project"}], "energy_above_that_mixture_meV_per_atom": 104}, "notes_on_the_results": {"notes": ["DFT reaches this structure both by itself and after a learned potential has taken the relaxation's first steps. No distortion of lower symmetry was looked for, except any that an order of spins or orbitals brings, so the crystal may be unstable against one.", "The hull is built from a list of measured and predicted phases of these elements, in the same method. Most of those were relaxed by a learned potential and then loosely by DFT, which in a few left the potential's cell as it was. Unlike the crystal, the competing phases and elements weren't searched for opposed orders of spins that no one atom holds, which could lower some of them.", "Through its 1 P and 3 N, Ca1 shares edges with 5 Ca, and corners with 10 Ca (Ca–N/P–Ca 90 to 180°). Through its 1 P and 2 N, Ca2 shares an edge with 1 Ca, and corners with 13 Ca (Ca–N/P–Ca 85 to 176°). Through its 2 P and 2 N, Ca3 shares edges with 4 Ca, and corners with 12 Ca (Ca–N/P–Ca 85 to 180°).", "Each spin is spread over several atoms or lies between them. The spin density's absolute value adds up to 0.98 μB per formula unit, and the moments within atomic spheres, without their signs, to 0.22. The state that counts as parallel spins has a net moment of 0.96 μB per formula unit."]}, "run_times": {"relaxation_and_ground_state": ["The learned potential PET-MAD, first guess at the structure, which DFT may not use (13 atoms): 11 s on 4 vCPUs (Intel Xeon).", "r²SCAN single point, 3 runs (13 atoms): from 10 s (120 k-points, light settings) to 23 s (32 k-points, spin-polarised) on 4 vCPUs, summing to 50 s.", "r²SCAN single point, 10 runs: from 7 s to 18 s (both of those: 13 atoms, 120 k-points, spin-polarised, light settings) on 16 vCPUs, summing to 1.9 min.", "r²SCAN relaxation, 3 runs (13 atoms): from 9 s (48 k-points, spin-polarised, 4 steps) to 23 s (135 k-points, spin-polarised, 7 steps) on 16 vCPUs (AMD EPYC), summing to 44 s.", "r²SCAN single point, 20 runs (spin-polarised): from 17 s (13 atoms, 60 k-points, light settings) to 2.2 min (26 atoms, 168 k-points) on 4 vCPUs (Intel Xeon), summing to 20 min.", "r²SCAN single point, 2 runs (26 atoms, 192 k-points, spin-polarised): 82 s to 2.4 min each on 16 vCPUs (Intel Xeon).", "r²SCAN single point with band energies, 2 runs (26 atoms, 168 k-points, spin-polarised): 49 s (bands at 66 k-points) and 84 s (bands at 21 k-points) on 16 vCPUs (Intel Xeon).", "Together these used 3.7 vCPU-hours."]}}